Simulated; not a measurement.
{"film": "amorphous In–Ga oxide (In:Ga = 1:1)", "defect": "one added H", "method": "Plane-wave PAW DFT in VASP 6.6.1, with the potentials In_d, Ga_d_GW, Zn, O and H, at 450 eV, in a periodic amorphous cell of about 72 metal atoms, made self-consistent at the one k-point (¼, ¼, ¼). Each run begins with a rough one in PBEsol, which in a charged cell gives a BRMIX warning, as it starts from neutral atoms. Every run is a single point at a structure that r²SCAN relaxed in our DFT code, in a cell that a learned potential had quenched. A defect's structure is a minimum from a search about one site. It needn't be the lowest there, nor its charge the stable one. The cell has one defect for about 100 O, and a uniform background cancels any charge. Its O are matched to the perfect film's by the least movement, which also names any vacant site, and a distance from the defect is from the nearest of that site and its H. r²SCAN and LAK are meta-GGAs, and HSE06 is a screened hybrid. A shift is a core electron's binding energy, as XPS sees it, less its element's mean in the perfect cell. An initial-state shift has no hole, and is that of the depth of r²SCAN's 1s level, for the metals too. A shift with the hole comes from the cost in total energy of taking an electron from one atom's O 1s, In 3d, Ga 2p or Zn 2p shell and out of the cell, while the valence electrons relax, without spin, and the atoms and the other core electrons are held. That cost less the 1s level's depth is set against its mean over eight O, or two atoms of that metal, drawn at random from the perfect cell, and the difference is added to the initial-state shift. A defect's cell is aligned with the perfect one on the levels of the half of the atoms that lie furthest from the defect. The atoms described are any hydroxyl's O, the nearest metal to any H on metal and, where electrons are trapped, the nearby metal or pair of metals whose spheres gain most s electrons in r²SCAN. Beside an H, those must also match the metals that hold the electrons in our DFT code. If that leaves no O or no metal, the most changed one is added, which is that within 4 Å whose 1s level the defect moves most, up or down. In, Ga and Zn count as bonded to O within 2.65, 2.35 and 2.5 Å, and to H within 2.45, 2.2 and 2.25, and H to O within 1.3.", "film's_making": "The film is modelled by 8 cubic, periodic and stoichiometric cells of 180 atoms, with no surface and no hydrogen of their own. A learned potential cooled each from a melt, at 10 K/ps from 1,900 to 700 K, at no pressure. r²SCAN relaxed the cells to zero pressure, though a cube keeps a shear stress of about 1 GPa, and aged them: it put a vacancy (neutral, and +2) or a proton at each O, or a hydride beside each metal atom, relaxed, undid that and relaxed again, and kept any form that was over 0.04 eV lower with no O–O or metal–metal bond. A wider search can still find lower ones. A sputtered or ALD film isn't made so, and its structure may differ.", "known_errors": "An initial-state shift can have the wrong sign beside a defect: in our first 450 or so defects, r²SCAN's hole added 0.4 to 1.0 eV at a hydroxyl, and took 0.3 to 1.0 eV from a metal with trapped electrons, 0.2 ± 0.1 from a hydride's metal and 0.1 ± 0.2 from an O beside a vacancy. Beside a charged defect that was alone, with no free carriers, the shifts would be roughly 0.2 eV higher for each positive charge and lower for each negative one, which can be 100% of them, and that isn't added. The few drawn atoms leave the zero of the shifts with a hole unsure by about 0.04 eV, or 8% of a shift of 0.5 eV. In five defects' cells, a cutoff of 600 eV or four k-points moved r²SCAN's shifts by at most 0.01 eV, or 2% of their mean size. Between gases, such shifts were within about 5% of those of PySCF with all electrons, though each metal had only two or three gases. No larger cell was tried, and no second code has repeated a film.", "lab_check": "Against hydroxyls' measured O 1s shifts in eight crystalline hydroxides and oxyhydroxides, r²SCAN's were 14% (0.16 eV) off on average, mostly too small, which passes our bar of 25%. LAK's and HSE06's were 12% off. In amorphous InGaZnO₄, ZnGa₂O₄ and ZnAl₂O₄, seven separations of O 1s from a metal's line, less the same in that metal's own oxide, were 92% (0.23 eV) off in r²SCAN, which misses that bar, though the sources themselves scatter by 0.1 to 0.3 eV. The shifts of metal–metal bonds in GaSe and InSe had the right sign and were 33% too small, but are too few for a test. No shift at a vacancy or a hydride was checked.", "series": "XPS shifts: added H atoms in amorphous In–Ga oxide (In:Ga = 1:1)", "cell": {"name": "cell 6, site 79", "atoms_with_no_defect": "In36 Ga36 O108", "side_Å": 13.23, "film's_density_g/cm³": 6.02}, "charge": "−1", "hydrogen_is": "H on metal", "atoms_within_4_Å_of_the_defect_or_described_below,_by_their_numbers_in_this_cell,_xyz_in_Å": "H 180: 0.00 0.00 0.00; In 34: -0.47 -0.50 1.66; In 8: 1.09 0.31 -1.67; O 118: 1.33 -1.74 -1.44; O 133: -2.25 0.59 1.44; O 171: 1.05 0.43 2.68; O 79: -0.55 -0.49 -2.85; O 130: 0.38 2.30 -1.82; O 151: -1.75 -2.33 -0.54; O 74: 2.84 0.78 -0.59; Ga 62: -0.31 -2.58 -1.61; O 119: -0.91 -2.57 1.99; O 174: 2.78 -1.57 1.16; Ga 46: -3.47 0.27 -0.01; O 85: -0.19 3.35 1.12; Ga 59: 0.50 3.64 -0.56; O 169: -3.27 -0.29 -1.79; In 0: -2.21 2.79 1.27; In 4: 2.39 -3.12 -0.12; Ga 63: 3.94 -0.20 0.56", "about_this_form": ["This form came from a search for H on metal, which usually isn't the lowest at this charge: in r²SCAN a hydroxyl beside a metal–metal bond is often lower."], "atoms": [{"line": "O 1s of atom 79", "is": "the most changed O within 4 Å", "neighbours_(and_how_many_O_each_metal_has)": "In at 2.06 Å (5 O), In at 2.10 Å (5 O), In at 2.17 Å (5 O)", "from_the_defect_Å": 2.94, "in_the_perfect_film": "Ga at 2.02 Å (5 O), In at 2.09 Å (5 O), In at 2.17 Å (5 O), In at 2.33 Å (5 O)", "moved_from_there_Å": 0.25, "initial-state_shift_in_r²SCAN_eV": 0.03, "of_which_the_change_from_the_perfect_film_eV": -0.72, "shift_with_the_hole_eV": {"r²SCAN": -0.24, "LAK": -0.27, "HSE06": -0.22}}, {"line": "In 3d of atom 34", "is": "the nearest metal to an H on metal", "neighbours": "O at 2.05, 2.10, 2.14 and 2.35 Å; H at 1.80 Å; nearest metal Ga at 3.15 Å", "from_the_defect_Å": 1.8, "in_the_perfect_film": "O at 2.05, 2.06, 2.11, 2.14 and 2.38 Å; nearest metal Ga at 3.15 Å", "moved_from_there_Å": 0.17, "initial-state_shift_in_r²SCAN_eV": 0.22, "of_which_the_change_from_the_perfect_film_eV": 0.24, "shift_with_the_hole_eV": {"r²SCAN": 0.01, "LAK": 0.01, "HSE06": 0.01}}], "other_atoms_within_4_Å": {"columns": "the atom (and its neighbours), its distance from the defect in Å, its initial-state shift in r²SCAN, and the change in that from the perfect film, in eV", "rows": ["In 8 (5 O and 1 H, was 5 O) 2.02 -0.27 -0.35", "O 118 (In2Ga) 2.62 -0.47 -0.34", "O 133 (In3Ga, was In2Ga) 2.74 0.29 0.08", "O 171 (In2Ga) 2.91 -0.32 -0.12", "O 130 (In2Ga) 2.96 -0.10 -0.15", "O 151 (In2Ga) 2.96 -0.11 0.06", "O 74 (InGa2) 3.01 0.17 -0.13", "Ga 62 (4 O, was 5 O) 3.06 -0.09 -0.14", "O 119 (In3Ga) 3.38 0.45 0.03", "O 174 (In2Ga) 3.39 -0.37 -0.10", "Ga 46 (4 O) 3.48 0.01 0.08", "O 85 (In2Ga) 3.53 0.34 0.08", "Ga 59 (4 O) 3.72 0.26 0.01", "O 169 (In2Ga, was In2Ga2) 3.74 0.09 -0.06", "In 0 (5 O) 3.78 0.29 0.09", "In 4 (5 O, was 4 O) 3.93 -0.14 -0.21", "Ga 63 (4 O) 3.99 0.01 -0.01"]}, "initial-state_shifts_in_r²SCAN_of_the_cell's_108_O": {"mean_change_from_the_perfect_film_of_the_11_within_4_Å_eV": -0.13, "greatest_eV": {"here": 1.11, "at_the_same_sites_in_the_perfect_film": 1.14}, "number_over_+0.8_eV": {"here": 1, "at_the_same_sites_in_the_perfect_film": 1}}, "rough_addition_to_the_shifts_beside_the_defect_if_it_were_alone,_with_no_background_or_free_carriers,_as_a_point_charge_in_the_film's_calculated_static_permittivity_eV": -0.2, "mean_seconds_for_one_hole_on_16_vCPUs,_with_the_last_two_starting_from_r²SCAN's_orbitals": {"the start in PBEsol": 282, "r²SCAN": 442, "LAK": 623, "HSE06": 2900}, "run_times": ["r²SCAN ground state, with core levels and field gradients, in VASP, 2 runs (180 to 181 atoms): 664 to 715 s each on 16 vCPUs (AMD EPYC).", "single points with a core hole in r²SCAN, then LAK, then HSE06, in VASP, 2 runs (181 atoms): 4,063 to 4,431 s each on 16 vCPUs (AMD EPYC).", "LAK ground state, with core levels and field gradients, in VASP (181 atoms): 899 s on 16 vCPUs (AMD EPYC).", "HSE06 ground state, with core levels and field gradients, in VASP (181 atoms): 2,857 s on 16 vCPUs (Intel Xeon)."]}